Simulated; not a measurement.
{"formula": "InGaHfCl6", "space_group": "P312", "property": "orbital make-up of the electronic states", "method": {"name": "r²SCAN+rVV10, with Löwdin's projections of the states", "program": "our DFT code", "known_error": "In our tests on 61 crystals, our DFT code and VASP agreed within 0.05 eV on a centre and 1 point on a share nine times in ten, but another choice of orbitals often changes a share by 10 to 60% of itself, and typically moves a centre by 0.1 eV, or by 0.3 for an early metal's d and 0.7 for a metal's p."}, "notes": ["Our DFT code projects the states on free atoms' orbitals, made orthogonal by Löwdin's method, and our own script averages over energy, so counts and shares are approximate.", "A shell's centre is the mean energy of the middle 80% of its filled states, over all its element's atoms, and its marks are the means around their 10% and 90% points. Its count includes its share of the bonds, so a formally empty shell has one too.", "Energies are from the valence-band top, and states are counted down to −17 eV. A shell may have gaps between its marks, so its centre is a mean and needn't be a level. Weight in a distant band can pull a mark far out, and the centre too.", "The shares of the highest filled and the lowest empty state are means over any states that are degenerate with them. Those within 0.3 eV can differ, since a flatter band nearby can outweigh that state.", "The rest of the states lies in shells that aren't named, such as most elements' outer s, or in no orbital, as between the atoms. Most metals' empty p shells aren't projected on, so their neighbours' counts and shares take in part of that weight.", "These states are calculated without spin–orbit coupling, which would split Hf 5d and In 5p.", "The remaining notes are on the crystal's structure and ground state.", "The gap of a halide in r²SCAN+rVV10 is typically 25 to 35% too narrow, by our tests."], "structure": {"cell": {"a": 7.192, "c": 6.121}, "sites": [["In", "1a", 0, 0, 0], ["Ga", "1d", "1/3", "2/3", 0.5], ["Hf", "1f", "2/3", "1/3", 0.5], ["Cl", "6l", 0.3927, 0.0488, 0.7309]], "relaxed_in": "r²SCAN+rVV10", "starting_structure": "a calculated one from the Alexandria database"}, "values": {"filled_shells": {"In 5s": {"electrons_per_atom": 1.9, "centre_eV": -1.93, "lower_mark_eV": -4.9, "upper_mark_eV": -0.3}, "In 5p": {"electrons_per_atom": 0.7, "centre_eV": null, "lower_mark_eV": null, "upper_mark_eV": -2.2}, "Ga 4s": {"electrons_per_atom": 2.0, "centre_eV": -2.51, "lower_mark_eV": -5.1, "upper_mark_eV": -0.2}, "Ga 4p": {"electrons_per_atom": 0.8, "centre_eV": null, "lower_mark_eV": null, "upper_mark_eV": -2.2}, "Hf 5d": {"electrons_per_atom": 2.4, "centre_eV": null, "lower_mark_eV": null, "upper_mark_eV": -2.0}, "Cl 3p": {"electrons_per_atom": 5.4, "centre_eV": -2.91, "lower_mark_eV": -4.5, "upper_mark_eV": -1.6}}, "shares_within_0.3_eV_of_the_valence_band_top_percent": {"Cl 3p": 44, "Ga 4s": 31, "In 5s": 19, "Hf 5d": 4, "the rest": 2}, "shares_within_0.3_eV_of_the_conduction_band_bottom_percent": {"Hf 5d": 70, "Cl 3p": 11, "In 5p": 10, "Ga 4p": 3, "the rest": 5}, "shares_of_the_highest_filled_state_percent": {"Cl 3p": 43, "Ga 4s": 27, "In 5s": 25, "Hf 5d": 4, "the rest": 1}, "shares_of_the_lowest_empty_state_percent": {"Hf 5d": 65, "In 5p": 20, "Cl 3p": 7, "Ga 4p": 3, "the rest": 5}}, "ground_state": {"method": "r²SCAN+rVV10", "program": "our DFT code", "energy_above_hull_meV_per_atom": 71, "magnetic_order": "none"}, "notes_on_the_results": {"notes": ["Part of In 5p lies far down, among the s bands, which pull its lower mark down to −15.1 eV, and can pull its centre too, which comes out at −5.73 eV, so neither is given as a value.", "Part of Ga 4p lies far down, among the s bands, which pull its lower mark down to −15.2 eV, and can pull its centre too, which comes out at −5.56 eV, so neither is given as a value.", "Part of Hf 5d lies far down, among the s bands, which pull its lower mark down to −14.9 eV, and can pull its centre too, which comes out at −4.88 eV, so neither is given as a value."]}, "run_times": {"this_property": ["Our DFT code, r²SCAN+rVV10 single point with density of states (9 atoms, 4×4×4 k-mesh, 9×9×9 k-mesh for the density of states): 34 s on 16 vCPUs (Intel Xeon)."]}}